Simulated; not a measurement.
{"formula": "NiInGa2", "space_group": "Cmcm", "property": "orbital make-up of the electronic states", "method": {"name": "r²SCAN, with Löwdin's projections of the states", "program": "our DFT code", "known_error": "In our tests on 61 crystals, our DFT code and VASP agreed within 0.05 eV on a centre and 1 point on a share nine times in ten, but another choice of orbitals often changes a share by 10 to 60% of itself, and typically moves a centre by 0.1 eV, or by 0.3 for an early metal's d and 0.7 for a metal's p."}, "notes": ["Our DFT code projects the states on free atoms' orbitals, made orthogonal by Löwdin's method, and our own script averages over energy, so counts and shares are approximate.", "A shell's centre is the mean energy of the middle 80% of its filled states, over all its element's atoms, and its marks are the means around their 10% and 90% points. Its count includes its share of the bonds, so a formally empty shell has one too.", "Energies are from the Fermi level, and states are counted down to −12 eV, or −17 for In 5s, In 5p, Ga 4s and Ga 4p. A shell may have gaps between its marks, so its centre is a mean and needn't be a level. Weight in a distant band can pull a mark far out, and the centre too.", "Densities of states are of both spins, and are converged to about 5%, except beside narrow peaks and in dips. Those at the Fermi level are averaged over about 0.1 eV, so beside a steep edge they take in its tail.", "The rest of the states lies in shells that aren't named, such as most elements' outer s, or in no orbital, as between the atoms. Most metals' empty p shells aren't projected on, so their neighbours' counts and shares take in part of that weight.", "These states are calculated without spin–orbit coupling, which would split In 5p."], "values": {"filled_shells": {"Ni 3d": {"electrons_per_atom": 8.9, "centre_eV": -2.28, "lower_mark_eV": -3.5, "upper_mark_eV": -1.3}, "In 5s": {"electrons_per_atom": 1.1, "centre_eV": -5.28, "lower_mark_eV": -9.7, "upper_mark_eV": -1.3}, "In 5p": {"electrons_per_atom": 1.8, "centre_eV": -4.57, "lower_mark_eV": -9.6, "upper_mark_eV": -1.2}, "Ga 4s": {"electrons_per_atom": 1.1, "centre_eV": -6.36, "lower_mark_eV": -10.3, "upper_mark_eV": -2.1}, "Ga 4p": {"electrons_per_atom": 2.2, "centre_eV": -4.03, "lower_mark_eV": -8.8, "upper_mark_eV": -0.7}}, "states_at_the_fermi_level_per_eV_per_atom": 0.27, "mean_states_per_eV_per_atom_in_ranges_from_the_fermi_level": {"−1.5 to 0 eV": 0.43, "−0.3 to 0 eV": 0.36, "0 to 0.3 eV": 0.23, "0 to 1.5 eV": 0.34}, "shares_at_the_fermi_level_percent": {"Ga 4p": 41, "Ni 3d": 26, "In 5p": 10, "Ga 4s": 9, "In 5s": 8, "the rest": 6}, "states_at_the_fermi_level_per_eV_per_atom_of_its_element": {"Ni 3d": 0.28, "In 5s": 0.084, "In 5p": 0.11, "Ga 4s": 0.047, "Ga 4p": 0.22}}, "structure": {"cell": {"a": 3.754, "b": 9.016, "c": 7.69}, "sites": [["Ni", "4c", 0, 0.2213, 0.25], ["In", "4c", 0, 0.9384, 0.25], ["Ga", "8f", 0, 0.3518, 0.5461]], "relaxed_in": "r²SCAN", "starting_structure": "a calculated one from the Alexandria database"}, "ground_state": {"method": "r²SCAN", "program": "our DFT code", "energy_above_hull_meV_per_atom": 102, "magnetic_order": "none"}, "notes_on_the_results": {"notes": ["Within 1.5 eV of the Fermi level the density of states, per eV and atom and averaged over about 0.1 eV, is highest (0.82) at the lower end of that range. Within 1.5 eV of the Fermi level it is lowest (0.22) at +0.20 eV."]}, "run_times": {"this_property": ["Our DFT code, r²SCAN single point with density of states (8 atoms, 500 k-points, 3,249-point k-mesh for the density of states): 27 s on 16 vCPUs (AMD EPYC)."]}}